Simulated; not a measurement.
{"formula": "C11H16Cl2N2O2Zn", "space_group": "P-1", "property": "refractive index and optical absorption", "method": {"name": "r²SCAN+rVV10 by independent particles, moved to HSE06's gap, without excitons, local fields, phonons or spin–orbit coupling", "program": "dft", "known_error": "In our tests on three crystals of molecules or rare-gas atoms the refractive index was 6 to 9% too high, partly because their relaxed cells are denser than the measured ones."}, "notes": ["Local fields, which are strong in a molecule or a molecular ion, would lower the index most along its bonds, and can halve the birefringence, though they hardly changed a carbonate's.", "The onsets rest on HSE06's gap, which is too narrow in such crystals, and leave out excitons, which lower a real edge and so take back much of that error, or reverse it. In our two tests, that gap lay 0.3 and 0.4 eV above the measured edge of absorption.", "Coordinates of k are in the reciprocal axes of the conventional cell.", "The remaining notes are on the crystal's structure and ground state.", "In a crystal of molecules, the gap in r²SCAN+rVV10 was typically 35 to 45% narrower than by G₀W₀ in our tests."], "caution": "Some of these results are doubtful; see the notes after them.", "structure": {"cell": {"a": 7.26, "b": 8.237, "c": 11.378, "alpha": 89.73, "beta": 93.17, "gamma": 108.71}, "sites": [["N", "2i", 0.1431, 0.3345, 0.3088], ["N", "2i", 0.1968, 0.7146, 0.8696], ["H", "2i", 0.0687, 0.8514, 0.6047], ["H", "2i", 0.031, 0.1247, 0.6038], ["H", "2i", 0.0631, 0.6358, 0.8943], ["H", "2i", 0.127, 0.6621, 0.634], ["H", "2i", 0.1036, 0.7033, 0.1467], ["H", "2i", 0.1089, 0.9257, 0.8202], ["H", "2i", 0.1194, 0.3787, 0.7305], ["H", "2i", 0.1422, 0.5277, 0.4206], ["H", "2i", 0.2712, 0.6395, 0.8321], ["H", "2i", 0.2558, 0.8979, 0.0055], ["H", "2i", 0.2862, 0.0582, 0.4884], ["H", "2i", 0.3233, 0.9161, 0.7573], ["H", "2i", 0.361, 0.5676, 0.0364], ["H", "2i", 0.4328, 0.7407, 0.139], ["H", "2i", 0.3753, 0.7537, 0.4867], ["H", "2i", 0.4641, 0.8662, 0.9461], ["Zn", "2i", 0.2832, 0.2325, 0.2004], ["C", "2i", 0.0607, 0.7521, 0.6703], ["C", "2i", 0.1763, 0.8405, 0.7796], ["C", "2i", 0.1816, 0.2075, 0.6095], ["C", "2i", 0.2301, 0.3513, 0.6813], ["C", "2i", 0.2301, 0.4763, 0.3651], ["C", "2i", 0.3181, 0.8022, 0.9751], ["C", "2i", 0.3226, 0.6754, 0.0704], ["C", "2i", 0.3231, 0.1681, 0.5474], ["C", "2i", 0.4231, 0.4639, 0.696], ["C", "2i", 0.4317, 0.5771, 0.3667], ["C", "2i", 0.5126, 0.2752, 0.5604], ["O", "2i", 0.1355, 0.6059, 0.117], ["O", "2i", 0.4595, 0.5981, 0.7654], ["Cl", "2i", 0.1944, 0.227, 0.0089], ["Cl", "2i", 0.2802, 0.9707, 0.2588]], "relaxed_in": "r²SCAN+rVV10", "starting_structure": "a measured one from the Crystallography Open Database"}, "values": {"refractive_index_at_long_wavelengths": 1.77, "electronic_permittivity": 3.12, "refractive_index_at_589_nm": 1.82, "refractive_index_at_589_nm_by_polarisation": {"at 41° from c": 1.62, "at 47° from a": 1.84, "at 50° from a": 1.98}, "birefringence_at_long_wavelengths": 0.3, "birefringence_at_589_nm": 0.366, "abbe_number": 17, "onset_of_direct_absorption_at_1_per_μm_eV": 3.52, "onset_above_band_gap_eV": 0.02, "onset_of_direct_absorption_at_10_per_μm_eV": 3.53, "direct_absorption_at_589_nm_per_μm": 0, "efficiency_of_an_ideal_solar_cell_0.5_μm_thick_by_direct_absorption_percent": 1.1}, "ground_state": {"method": "r²SCAN+rVV10", "program": "dft", "energy_above_hull_meV_per_atom": 166, "magnetic_order": "none"}, "notes_on_the_results": {"notes": ["Every transition is moved up by 0.76 eV, which makes the least direct gap 3.52 eV, as in HSE06. The band gap in HSE06 is 3.50 eV, and without phonons nothing is absorbed between the two.", "The transition across r²SCAN+rVV10's least direct gap, at the zone-boundary point k = (0, 0.5, −0.5), is forbidden or nearly so: its Kane energy 2|p|²/m is under 0.01 eV. The first transition at that point whose mean Kane energy is 1 eV or more lies 0.06 eV higher. But absorption is strong just above that gap, so the transition across the least direct gap doesn't describe the edge.", "Some polarisation reaches 1 per μm at 3.52 eV, but from 3.91 to 4.38 eV none does, and only at 4.49 eV do they all. The first polarisation lies at 26° from a and the last at 23° from c, 67° apart. In between, the strongest absorption falls back to 0.00 per μm, at 4.03 eV.", "Up to 11 eV, the mean ε₂, smoothed by 0.1 eV, has 5 peaks, of which the lowest in energy and the most prominent are 2.3 at 3.6 eV, 2.2 at 4.7 eV, 2.0 at 5.2 eV and 2.5 at 6.2 eV.", "A weaker band lies below the main absorption, and the onset at 1 per μm may be either's.", "The remaining notes are on the crystal's structure and ground state.", "Its volume ends 6% smaller than in the measured structure from which it began. The calculation leaves out thermal and zero-point expansion."]}, "run_times": {"this_property": ["HSE06 single point with band energies (68 atoms, 18 k-points, bands at 7 k-points): 51 s on 32 vCPUs (Intel Xeon).", "r²SCAN+rVV10 single point with independent-particle optics (68 atoms, 32 k-points, 16-point k-mesh for the optics, 267 bands, k·p interpolation between the k-points): 91 s on 16 vCPUs (Intel Xeon).", "r²SCAN+rVV10 single point with independent-particle optics (68 atoms, 32 k-points, 1 k-point for the optics, 94 empty bands): 52 s on 16 vCPUs (Intel Xeon).", "Together these used 65 vCPU-minutes."]}}